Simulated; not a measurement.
{"formula": "Be2C", "space_group": "Fm-3m", "property": "doping limits", "method": {"name": "r²SCAN supercells of the charged native defects, at one k-point, corrected for their size, and set against HSE06's band edges", "program": "VASP 6.6.1, with our DFT code for the band edges and the permittivity, and pydefect 0.10.1 for the correction", "known_error": "Where two crystals' limits differed by 0.75 eV or more, the one with the lower value had reached the higher measured carrier density in 26 of 26 p-type pairs, mostly against three oxides, and 36 of 47 n-type ones, and in wide gaps the limits can be too hopeful by 0.7 eV or more."}, "notes": ["The limits are from vacancies of Be and C; interstitial Be and C; the antisites C on Be and Be on C. Net charges are in brackets, with any spin. With its electrons paired, each is taken at its usual charges, or, if it has none, at growing charges of both signs, up to one that is too great for it, and beyond 4 only as far as its ions' full charges lead. Unpaired electrons are tried where one of those states has a level for them. A listed state needn't be the defect's stable one anywhere in the gap, and at a high charge may include carriers that the host traps beside it. The supercell has 108 atoms, and its images lie 9.7 Å apart. There, at one mean-value k-point, away from Γ, VASP relaxed 33 defect structures with PBEsol, and then, with r²SCAN, each defect's best at each charge that it held. A relaxation stops, often at its first step in the second functional, once it is predicted to gain under 4 meV more in the first or 8 meV in the second, and that gain is counted. One that runs out of steps may have up to 50 meV left. The size correction (after Kumagai and Oba) uses a static permittivity of 14.5.", "A limit is the Fermi level at which the first of these native defects costs nothing, and says nothing of whether a dopant dissolves or is shallow.", "The remaining notes are on the crystal's structure and ground state.", "The gap in r²SCAN is typically 20 to 30% too narrow, by our tests."], "structure": {"cell": {"a": 4.321}, "sites": [["Be", "8c", 0.25, 0.25, 0.25], ["C", "4a", 0, 0, 0]], "relaxed_in": "r²SCAN", "starting_structure": "a measured one from the Crystallography Open Database"}, "values": {"host_band_gap_eV": 1.91, "p_type_limit_above_valence_band_eV": -0.83, "n_type_limit_below_conduction_band_eV": 0.34, "growth_for_these_limits": "the best for each doping"}, "ground_state": {"method": "r²SCAN", "program": "our DFT code", "energy_above_hull_meV_per_atom": 0, "magnetic_order": "none"}, "notes_on_the_results": {"notes": ["Aligned by the mean electrostatic potential, HSE06's valence-band top lies 0.45 eV below r²SCAN's, and its conduction-band bottom 0.06 eV below r²SCAN's, whose gap is 1.52 eV with the supercell's settings. The chemical potentials are bounded by the crystal's competing phases, calculated in our DFT code with r²SCAN at 0 K. Any lower form of its own formula is ignored.", "p-type limit: −0.83 eV, counted from the valence-band top into the gap, and so inside the band. Only with the Fermi level there would the C vacancy (2+) cost nothing. This is in the growth that favours p-type doping most, with chemical potentials, counted from the elements at 0 K, of −0.43 eV for Be and 0.00 eV for C, in equilibrium with elemental C.", "In that growth, with the Fermi level at the valence-band top, the formation energies, in the order in which the donors would pin it, are 1.65 eV for the C vacancy (2+), 3.00 eV for interstitial Be (2+), 4.21 eV for C on Be (2+), 5.68 eV for interstitial C (2+), 3.22 eV for the C vacancy (+, spin 1/2) and 5.88 eV for interstitial C (+, spin 1/2). Around the C vacancy (2+), its 8 nearest Be (at first 1.87 Å away) move about 0.1 Å outwards.", "n-type limit: 0.34 eV, counted from the conduction-band bottom into the gap. With the Fermi level there, the Be vacancy (2−) costs nothing. This is in the growth that favours n-type doping most, with chemical potentials, counted from the elements at 0 K, of 0.00 eV for Be and −0.87 eV for C, in equilibrium with elemental Be.", "In that growth, with the Fermi level at the conduction-band bottom, the formation energies, in the order in which the acceptors would pin it, are −0.68 eV for the Be vacancy (2−), 5.31 eV for the C vacancy (4−), 4.24 eV for the C vacancy (3−, spin 1/2), 3.49 eV for Be on C (2−), 5.63 eV for the C vacancy (2−, spin 1), 13.87 eV for interstitial C (4−), 7.51 eV for interstitial C (2−), 3.88 eV for Be on C (−, spin 1/2), 12.65 eV for interstitial C (3−, spin 1/2), 4.67 eV for the C vacancy (−, spin 3/2) and 7.43 eV for interstitial C (−, spin 1/2). Where a defect costs more at a greater charge, by these energies it never takes that charge with the Fermi level in the gap. Around the Be vacancy (2−), its 4 nearest C (at first 1.87 Å away) move about 0.1 Å outwards, and its 6 nearest Be (at first 2.16 Å away) move about 0.2 Å inwards.", "The C vacancy (4+), the C vacancy (3+), interstitial C (4+) and interstitial C (3+) are left out, since each doesn't hold that charge here, and takes electrons from the valence band or from distant atoms. Whether a defect holds a charge was tested only in PBEsol or r²SCAN, so a state that is left out might be held with the Fermi level between r²SCAN's band edge and HSE06's. The p-type limit lies beyond r²SCAN's own band edge, so such a state could pin the Fermi level sooner. Far inside a band, a charge state that wasn't calculated can form first. So may one that the defect doesn't hold at the band's edge. Such a limit can therefore be too hopeful, by up to about 1 eV."]}, "run_times": {"this_property": ["Our DFT code, r²SCAN single point (3 atoms, 432 k-points): 4 s on 4 vCPUs (AMD EPYC).", "Our DFT code, HSE06 single point with band energies (3 atoms, 432 k-points, bands at 1 k-point): 5 s on 16 vCPUs (AMD EPYC).", "Our DFT code, r²SCAN single point with band energies (3 atoms, 10×10×10 k-mesh, bands at 4 k-points): 4 s on 4 vCPUs (AMD EPYC).", "Our DFT code, r²SCAN DFPT Γ-point phonons, permittivity and Born charges with their ground state (3 atoms, 432 k-points, further k-points of its own for the field's response): 6 s on 4 vCPUs (AMD EPYC).", "pydefect, finite-size charge corrections, 52 runs: 2 to 4 s each on 4 vCPUs, summing to 1.9 min.", "Its runs, timed or not, include those on the perfect crystal, and any on an element, but not those behind its hull of competing phases."]}}